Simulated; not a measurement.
{"formula": "Cr4OF11", "space_group": "P1", "property": "band gap", "method": {"name": "HSE06, without phonons or spin–orbit coupling", "program": "dft", "known_error": "In our tests on 44 magnetic insulators of 3d metals, HSE06 missed the measured gap, mostly an edge of absorption, by 0.7 eV on average, and was usually too wide."}, "notes": ["Whether the gap is direct is left open, since the calculated cell is nearly 2 copies of a smaller one, whose bands it folds together.", "Excitations within a partly filled d shell can absorb light far below this gap.", "The remaining notes are on the crystal's structure and ground state.", "r²SCAN+U can choose the wrong magnetic order, or give one to a crystal that really has none."], "caution": "The crystal's structure or ground state is in some doubt; see the notes after the results.", "structure": {"cell": {"a": 4.883, "b": 5.219, "c": 7.2, "alpha": 84.87, "beta": 90.08, "gamma": 89.17}, "sites": [["Cr", "1a", 0, 0, 0], ["Cr", "1a", 0.0088, 0.9868, 0.5024], ["Cr", "1a", 0.5084, 0.4866, 0.5024], ["Cr", "1a", 0.5254, 0.4747, 0.0004], ["O", "1a", 0.8239, 0.2988, 0.9364], ["F", "1a", 0.1407, 0.9884, 0.752], ["F", "1a", 0.1892, 0.3053, 0.437], ["F", "1a", 0.2029, 0.6772, 0.0607], ["F", "1a", 0.3241, 0.1704, 0.0697], ["F", "1a", 0.329, 0.8067, 0.4337], ["F", "1a", 0.3792, 0.4891, 0.7527], ["F", "1a", 0.6419, 0.4821, 0.2527], ["F", "1a", 0.6882, 0.1665, 0.5719], ["F", "1a", 0.698, 0.7987, 0.9368], ["F", "1a", 0.8278, 0.6684, 0.5668], ["F", "1a", 0.8755, 0.9841, 0.2521]], "relaxed_in": "r²SCAN+U (U = 1 eV on Cr)", "starting_structure": "a calculated one from the Alexandria database"}, "values": {"band_gap_eV": 2.62, "gap_type": null, "least_direct_gap_eV": null, "sizes_of_the_largest_moments_within_atomic_spheres_μB": {"Cr": 2.43, "O": 0.5}}, "ground_state": {"method": "r²SCAN+U", "program": "dft", "energy_above_hull_meV_per_atom": 30, "band_gap_eV": 0.93, "magnetic_order": "ferromagnetic", "kind_of_order_is_decided_in_this_method": false}, "notes_on_the_results": {"notes": ["The remaining notes are on the crystal's structure and ground state.", "The magnetic order is undecided, since the runs disagree on how the lowest states rank."]}, "run_times": {"this_property": ["HSE06 single point with band energies (16 atoms, 48 k-points, bands at 8 k-points, spin-polarised): 94 s on 16 vCPUs (AMD EPYC)."]}}